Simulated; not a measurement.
{"film": "CoAl", "face": "CoAl(110)", "precursor": "Co(iPr-dad)2", "co_reactants": ["Al(CH3)3", "H2"], "abbreviations": {"iPr-dad": "1,4-diisopropyl-1,4-diazabutadiene, C8H16N2"}, "about": "A calculated cycle of thermal atomic layer deposition (ALD), in growth on one face of the film itself, so it says nothing of nucleation on another material. Its values are calculated, and use a measurement only where they say so. The precursor and the process may never have been tried, and volatility wasn't calculated. * marks an adsorbed species, (g) a gas and (s) a solid. Formulas show which atoms are joined, and no multiple bonds.", "caveat": "In rev-vdW-DF2's tests of this slab with Cl, CO and an adatom, a finer k-mesh than the energies' moved an energy of adsorption by up to 0.02 eV (0.8%), a wider cell (where the site was the same) by 0.006 eV (0.3%), and more held layers by 0.04 eV (1.9%), where the percentages are of those energies' mean size. The clean slab has no moment in rev-vdW-DF2, but r²SCAN+rVV10 has a magnetic state that is 41 meV an atom lower, which isn't used.", "series": ["Thermal ALD on CoAl(110) with Al(CH3)3 and then H2, in which the metal's precursor changes", "Thermal ALD on CoAl(110) from Co(iPr-dad)2, in which the co-reactant changes", "Thermal ALD from Co(iPr-dad)2 and Al(CH3)3 and then H2, in which the film or its face changes"], "conditions": "Co(iPr-dad)2 at 10 Pa for 2 s, then Al(CH3)3 at 100 Pa for 10 s, then H2 at 100 Pa for 10 s, each followed by 5 s in vacuum. Single Al(CH3)3 units are in equilibrium with larger molecules, which are taken to land as such units with no barrier.", "method": {"slab": "The slab was cut from the crystal at rev-vdW-DF2's lattice (a = 2.839 Å), and is 6.2 Å thick, with its lowest 50% of atoms held and Al and Co outermost. It's the face that NiAl and RhAl have lowest in rev-vdW-DF2, and its surface energy is 5% above that of CoAl's own lowest, (210), at the middle of the film's range of chemical potentials.", "dft": "Plane-wave PAW DFT in our DFT code. Each adsorbed fragment and each step was calculated alone on a slab about 11 to 14 Å wide. Learned potentials proposed poses and paths, and rev-vdW-DF2 gave the structures and the adsorbates' harmonic vibrations. r²SCAN+rVV10, optB88-vdW and RPBE are single points on those. optB88-vdW is close kin to rev-vdW-DF2, so their agreement shows little. RPBE has no dispersion, and can leave a molecule unbound on those structures, which acts as a false barrier to its landing, so its kinetics means little for bulky precursors. r²SCAN+rVV10 would make this slab a magnet, so for states with a moment it ran without spin, and rev-vdW-DF2's change with spin was added. ", "network": "The steps were listed by rule: the loss of each ligand, the scissions of small fragments, chosen transfers of H and of ligands, and the ways to volatile products. A step outside that list may be faster. A metal complex or silane that any of our cycles doses is taken only in the pose in which it lands, even where a step makes it on the face. Some have a form that is lower by 0.2 to about 2 eV, so such a step can be far too slow. A larger ligand breaks down only by the one or two routes that a rough search with the learned potential PET-MAD found easiest, and takes H in one order. That choice matters: for one Ru precursor, adding other cycles' carbon fragments cut the growth 7 to 600 times, and the precursor's own deposition thousands of times. The co-reactant by itself runs on all this cycle's steps, which depend on the precursor's ligands, so its own deposit, and whether growth counts as self-limited, can differ greatly between cycles on one face.", "rates": "Harmonic transition-state theory, on the adsorbates' own modes less a saddle's lowest, with those under 50 cm⁻¹ raised to that, and ideal gases with their full entropy. There's no tunnelling, and equivalent paths count once. Diffusion and a molecule's landing in its adsorbed state are assumed to have no barrier. An atom joins or leaves a solid, with no barrier, as a bare adatom. On a flat face a lone one usually lies well above the solid, so the last ligand may leave more easily at a real step or island. A metal atom can also do so with one of the face's O, as at a kink, and in a further run with one halogen. Either can give etching, which may or may not be real. Where DFT's layers of a compound film's own elements, or of Al or Zn, gather into islands, atoms also pass straight between those and the solids, which can speed etching as well as growth, though a step's values are a lone adatom's. Other atoms first have to leave theirs.", "simulation": "Our own mean-field rate equations, with 15 sites a nm² and nothing fitted to measurements, ran from the clean face for up to 100 cycles. Residues can go on building up for thousands, so even a growth that isn't marked as still changing may later fall, or stop. By-products never return, one with a metal, Si or B but no C or H leaves no faster than its vapour pressure in that functional allows (where it isn't also a reactant, and the calculated solids and 100 Pa of O2 can make it up; RPBE's is often many powers of ten above the others', and can give false etching), and the face keeps its structure. In a cycle, residues stay on top and block the face, and a solid that their chemical potentials favour is only noted. The precursor was also run by itself, on the steps that all its cycles on this face share, and once more with its metal's carbides, nitrides, oxides and phosphides free to grow and one atomic layer of the film within reach. Any carbon of its own can also become graphite, with no barrier, in a third such run, and in no other. In those three its own O, and its N except on a nitride, are crowded as its other fragments are. No other solid has a surface of its own, so the model can miss the growth of an oxide that ends a real window. The cycles ended sooner only where they repeated exactly, or were very slow to integrate. Any others are marked as still changing if their deposit varied by over 5% plus 0.005 atoms a nm² in the last 30, unless they swing. A swing's mean can depend on the time steps. The metal and each calculated compound of the film's two elements can grow, with no barrier to nucleation or to mixing, though a bare metal atom reaches a compound only through its pure solid, and one atomic layer of the earlier film can react in each cycle, or in the whole of a reactant's run by itself. Many windows rest on that depth. Bare foreign adatoms that are under 1e-20 a site name no solid, unless the face also holds islands of them, or bare carbon chains.", "crowding": "A fragment's binding weakens as in DFT's layers of it, or of one with the same two or more atoms other than H, and steeply beyond the densest, which a small cell can make too sharp for a large ligand. Any other, and NH3, is raised by the layer's spreading pressure times its van der Waals footprint, and if it's volatile by at most its binding. Any attraction in DFT's layers is left out, unless single atoms gather into islands. A gas with a calculated vapour pressure counts as volatile above 1e-4 Pa, a sharp switch that can itself start or stop the growth. Only this cycle's own layers lend their curves, so another cycle on this face may crowd the same fragment differently. A molecule that may lie on top of the layer takes almost no room, so one that evaporates slowly can pile up past a layer. A metal complex's saddle is raised as its reactants are, and any other by the mean of its two sides. There are no hydrogen bonds between unlike species, so NH3 and H2O are hindered too much. In 5678 of our rev-vdW-DF2 calculations of a fragment or a saddle in a layer of another, made after this rule was chosen, the mean rise was 0.52 eV, and 0.80 eV by this rule, whose mean error was 0.50 eV (77% of the rises' mean size). 40% of those layers were of O, CO, Cl or F, and 75% on pure metals. A full layer can jam, since a step's products need their whole size in it, which can give a false lack of growth. Growth can be very sensitive to those sizes: making one residue 7% smaller cut one cycle's a hundredfold, and giving fragments that differ only in H their own sizes, in place of one, moved some onsets by over 200 K, in several functionals alike. The model also assumes that H crowds only H, that bare metal atoms crowd only each other, that a co-reactant's own O, N, halogen, Si, B, Al or Zn species crowd only each other (but for O beside a halide or oxide precursor), and that all the rest crowd each other. In DFT's layers those groups do crowd each other. The assumption stands in for a real layer's defects and for reactions on top of it, so the groups' amounts can add up to more than a real face holds. One further run has a single group. Where a layer was calculated in two cells, and its lone fragment binds more strongly in the wider one than in the narrower, that gain is left out, as is any smaller repulsion."}, "checks_against_measurements": ["This model missed our pass mark against published processes (70% of each outcome right, and temperatures within 50 K, better than guessing their median and 75% in order). So did an earlier version, whose cases guided its changes. It ran at its own doses, on flat faces, and is fitted to no case, but wasn't built blind to any. Growth counted, self-limited or not, at any temperature that the paper tried, unless one foreign solid stayed favoured. The figures are rev-vdW-DF2's. Its new cases are too few for a pass. Of 6 processes that grew the metal, it grew it in 3, but all of those are just old cases with one more dose. In 6 that grew an oxide or a nitride, it grew no metal, but nothing else either. For 7 precursors, its temperatures of decomposition were a mean 219 K from the published ones (42% of the absolute temperature; +162 K with its sign), or 120 K (23%; +40 K) if their carbon can become graphite, against 85 K for guessing their median. Many of the published ones are only upper bounds, and one is disputed. On the old cases, which are no test of the changes, it grew the metal in 19 of the 24 that did (RPBE in 4, and rev-vdW-DF2 in 2 if every adsorbate crowds every other), and wrongly in 3 of the 11 that didn't. It was off by 78 K (16%; +58 K) in 18 lowest reported temperatures of growth, against 47 K for guessing, and by 267 K (50%; +255 K) in 8 of decomposition, or 126 K (24%; +37 K) with graphite, against 86 K. Temperatures outside 50 to 650 °C count as those ends, and without graphite 9 of the 15 precursors didn't decompose below 650 °C. Most of the processes that grew the metal burn the ligands of Ru, Rh or Ir, and none confirms the model's growth from a chloride, or of a silicide or an aluminide.", "Against the tabulated enthalpies of 26 whole reactions of 12 precursors (halides, carbonyls and RuO₄), for each molecule of precursor, the mean absolute error was 1.57 eV (47% of the mean size) in rev-vdW-DF2, 1.59 (47%) in r²SCAN+rVV10, 1.94 (57%) in optB88-vdW and 1.76 (52%) in RPBE. Every one was too far uphill in every method, so the methods' spread doesn't show this error. VASP repeated three of them in all but RPBE, and was a further 0.05 to 0.36 eV uphill (2% to 13% of the error). In rev-vdW-DF2, 93 differences between them of over 0.3 eV (5.1 on average) were 15% off, and 95% had the right sign. So rev-vdW-DF2 missed our pass mark (0.5 eV and 15%). For 3 that burn two precursors' ligands, the mean absolute error was 5.53 eV (8.9% of the mean size) in rev-vdW-DF2, 4.46 (7.1%) in r²SCAN+rVV10, 5.67 (9.1%) in optB88-vdW and 4.88 (7.8%) in RPBE. So rev-vdW-DF2 missed our pass mark (the same).", "Against 15 barriers of small molecules on Ru, Rh, Ir and NiAl, derived from measurements (three are those of functionals that match molecular beams, one of them RPBE), the mean absolute error was 0.41 eV (46% of the mean size) in rev-vdW-DF2, 0.50 (55%) in r²SCAN+rVV10, 0.35 (39%) in optB88-vdW and 0.16 (18%) in RPBE. On average rev-vdW-DF2 put the 7 from the gas 0.56 eV (77%) too low, the 5 splittings on the surface 0.29 eV (31%) too low and the 3 recombinations 0.28 eV (22%) too high. In rev-vdW-DF2, 29 differences between them of over 0.2 eV (0.87 on average) were 58% off, and 86% had the right sign. So rev-vdW-DF2 missed our pass mark (0.2 eV and 25%, with differences under 50% off and 85% right in sign). RPBE met it. Trends between faces are barely tested. No measured case had a halogen, a precursor or a large ligand, or was on Mo or a silicide.", "Against 9 binding energies of H, O and small molecules on Ru, Rh and Ir, derived from measurements, the mean absolute error was 0.33 eV (29% of the mean size) in rev-vdW-DF2, 0.49 (43%) in r²SCAN+rVV10, 0.33 (29%) in optB88-vdW and 0.29 (25%) in RPBE. In rev-vdW-DF2, all of them were too strong. RPBE's error is mostly that of NH₃ and two alkanes, which it binds too weakly or not at all. In rev-vdW-DF2, 7 differences between them of over 0.2 eV (0.61 on average) were 25% off, and 100% had the right sign. So rev-vdW-DF2 missed our pass mark (0.2 eV and 25%, with differences under 50% off and 85% right in sign). Trends between faces are barely tested. No measured case had a halogen, a precursor or a large ligand, or was on Mo or a compound."], "this_network": {"fragments": 75, "steps": {"with a saddle": 104, "with no saddle on their lowest proposed path": 3, "with an estimated top": 1}, "layers": 15}, "how_steps_are_given": "Each functional's list is the reaction energy and the barrier (electronic, in eV), and log10 of the rate constant per second at 200, 300 and 400 °C. All are for the bare face, and count from reactants that lie apart, so crowding changes them. A rate is the constant times each reactant's coverage, and a landing's is for one site at its dose's pressure. The bonds and the prefactor are rev-vdW-DF2's, and the prefactor goes with the electronic barrier at 300 °C. The lists of fastest steps rank only scissions, chosen transfers and desorption, and not additions or most other reverse steps, which may be faster.", "cycle": {"simulation": "rev-vdW-DF2's at 350 °C", "outcome": "self-limited growth, off the film's composition, with solid Al4C3 favoured", "its last cycle's balance for each Co atom, to two figures, without traces but with side reactions, which an endless supply of gas can make huge": "Co(iPr-dad)2(g) + 9.7 Al(CH3)3(g) + 6.3 H2(g) → 0.015 Co2Al5(s) + 0.48 Co2Al9(s) + 5.3 Al(s) + 3.4 CH3CHCH2(g) + 4 C2H4(g) + 4 HCN(g) + 23 CH4(g)", "route": "One closed route along that cycle's net flows, for one unit of Co2Al9. Others run beside it, so its net reaction needn't be the balance.", "net": {"reaction": "2 Co(iPr-dad)2(g) + 9 Al(CH3)3(g) + 41/6 H2(g) → Co2Al9(s) + 80/9 CH3CHCH2(g) + 8 HCN(g) + 73/3 CH4(g)", "electronic energy, and free energy at 200, 300 and 400 °C with each gas at 1 bar, in eV": {"rev-vdW-DF2": [-2.96, -17.81, -20.85, -23.81], "r²SCAN+rVV10": [-1.59, -16.45, -19.49, -22.44], "optB88-vdW": [-1.85, -16.7, -19.74, -22.69], "RPBE": [-9.0, -23.85, -26.89, -29.85]}, "agreement": "The functionals agree on the sign at 300 °C, where they differ by up to 7.40 eV, or 34% of its mean size.", "by_other_methods": {"about": "Enthalpy at 298 K, partly from measurement. The gases and the solid's free atoms are in each method, in Gaussians, with rev-vdW-DF2's vibrations. The atoms condense by their elements' measured enthalpies of sublimation (CRC Handbook, 2000), and a compound forms from its elements in rev-vdW-DF2. It has no spin–orbit coupling, whose lowering of a heavy atom would put deposition further downhill. No rate or simulation uses it. Against the tabulated enthalpies of 12 reductions of gaseous halides and oxides by H₂, the mean absolute error was 0.46 eV (20% of the mean size) in ωB97M-V, 0.55 (23%) in ωB97M(2) and 0.35 (15%) in CCSD(T). So ωB97M-V missed our pass mark (0.5 eV and 15%). On the 26 reactions by which the slabs' methods were checked, the mean absolute error was 0.72 eV (21% of the mean size) in ωB97M-V, 0.85 (25%) in ωB97M(2) and 0.32 (9.4%) in CCSD(T). On the 3 that burn ligands, the mean absolute error was 1.68 eV (2.7% of the mean size) in ωB97M-V, 1.68 (2.7%) in ωB97M(2) and 0.32 (2.1%) in CCSD(T) (on the 1 that gave a value). No scored case had Rh or Ir. The double hybrid ωB97M(2) can break down on Ni and Co complexes: it gives 4.0 eV for Ni(CO)4 → Ni + 4 CO, over twice CCSD(T)'s 1.9. No scored case had Co.", "enthalpy_at_25_°C_eV": {"ωB97M-V": -3.08, "ωB97M(2)": -3.63}}}, "doses": [{"dose": "Co(iPr-dad)2", "sum": "2 Co(iPr-dad)2(g) + 9 Al* → Co2Al9(s) + 8 CCC* + 32 H2(g) + 8 CN*", "steps": [{"step": "Co(iPr-dad)2(g) → Co(iPr-dad)2*", "times": "2", "rev-vdW-DF2": [-2.33, 0.0, 3.6, 3.6, 3.6], "r²SCAN+rVV10": [-2.47, 0.0, 3.6, 3.6, 3.6], "optB88-vdW": [-2.32, 0.0, 3.6, 3.6, 3.6], "RPBE": [1.42, 1.42, -21.8, -19.1, -17.1]}, {"step": "Co(iPr-dad)2* → Co(CH3CH(CH3)NCHCHNC(CH3)CH3)(iPr-dad)* + H*", "times": "2", "rev-vdW-DF2": [-1.91, 0.41, 10.1, 10.6, 11.0], "r²SCAN+rVV10": [-1.88, 0.56, 8.5, 9.3, 9.9], "optB88-vdW": [-1.72, 0.46, 9.5, 10.2, 10.6], "RPBE": [-1.75, 0.22, 12.1, 12.3, 12.5], "bonds_at_the_saddle": "C–H 1.57 Å", "log10_prefactor": 14.2}, {"step": "Co(CH3CH(CH3)NCHCHNC(CH3)CH3)(iPr-dad)* → Co(iPr-dad)* + CH3CH(CH3)NCHCHNC(CH3)CH3*", "times": "2", "rev-vdW-DF2": [-0.4, 1.08, 1.9, 3.9, 5.3], "r²SCAN+rVV10": [2.1, 4.1, 5.4], "optB88-vdW": [-0.24, 0.96, 3.2, 4.9, 6.2], "RPBE": [-0.65, 0.57, 7.3, 8.3, 9.1], "bonds_at_the_saddle": "Co–N 2.74 Å", "log10_prefactor": 13.4}, {"step": "Co(iPr-dad)* → Co(CH3CH(CH3)NCHCHNC(CH3)CH3)* + H*", "times": "2", "rev-vdW-DF2": [-0.33, 0.12, 12.5, 12.6, 12.6], "r²SCAN+rVV10": [-0.38, 0.09, 12.7, 12.8, 12.8], "optB88-vdW": [-0.3, 0.15, 12.2, 12.3, 12.4], "RPBE": [-0.41, 0.2, 11.6, 11.8, 12.0], "bonds_at_the_saddle": "C–H 1.57 Å", "log10_prefactor": 13.6}, {"step": "Co(CH3CH(CH3)NCHCHNC(CH3)CH3)* → Co* + CH3CH(CH3)NCHCHNC(CH3)CH3*", "times": "2", "rev-vdW-DF2": [-0.3, 1.08, 1.7, 3.6, 5.0], "r²SCAN+rVV10": [-0.03, -0.5, 1.8, 3.4], "optB88-vdW": [-0.23, 1.02, 2.2, 4.1, 5.4], "RPBE": [-0.1, 1.16, 0.7, 2.8, 4.3], "bonds_at_the_saddle": "Co–N 2.67 Å", "log10_prefactor": 13.1}, {"step": "CH3CH(CH3)NCHCHNC(CH3)CH3* → CH3CH(CH3)NCHCHNC(CH2)CH3* + H*", "times": "4", "rev-vdW-DF2": [-0.7, 0.77, 7.0, 8.2, 9.0], "r²SCAN+rVV10": [-0.87, 0.71, 7.7, 8.8, 9.5], "optB88-vdW": [-0.6, 0.78, 7.0, 8.2, 9.0], "RPBE": [-0.46, 0.8, 6.7, 7.9, 8.8], "bonds_at_the_saddle": "C–H 1.53 Å", "log10_prefactor": 15.0}, {"step": "CH3CH(CH3)NCHCHNC(CH2)CH3* → CH3CH(CH3)NCHCHNC(CH)CH3* + H*", "times": "4", "rev-vdW-DF2": [-0.27, 0.25, 11.5, 11.9, 12.1], "r²SCAN+rVV10": [-0.28, 0.25, 11.6, 11.9, 12.1], "optB88-vdW": [-0.26, 0.28, 11.3, 11.7, 11.9], "RPBE": [-0.26, 0.28, 11.2, 11.6, 11.9], "bonds_at_the_saddle": "C–H 1.67 Å", "log10_prefactor": 14.1}, {"step": "CH3CH(CH3)NCHCHNC(CH)CH3* → CH3CH(CH3)NCCHNC(CH)CH3* + H*", "times": "4", "rev-vdW-DF2": [-0.47, 0.8, 5.8, 7.1, 8.0], "r²SCAN+rVV10": [-0.56, 0.73, 6.5, 7.7, 8.6], "optB88-vdW": [-0.42, 0.81, 5.7, 7.0, 8.0], "RPBE": [-0.47, 0.73, 6.5, 7.7, 8.5], "bonds_at_the_saddle": "C–H 1.46 Å", "log10_prefactor": 14.1}, {"step": "CH3CH(CH3)NCCHNC(CH)CH3* → CH3CH(CH3)NCCHNC(C)CH3* + H*", "times": "4", "rev-vdW-DF2": [-0.05, 0.73, 6.8, 7.9, 8.8], "r²SCAN+rVV10": [-0.08, 0.77, 6.4, 7.6, 8.5], "optB88-vdW": [0.01, 0.76, 6.5, 7.7, 8.5], "RPBE": [0.0, 0.85, 5.5, 6.8, 7.8], "bonds_at_the_saddle": "C–H 1.54 Å", "log10_prefactor": 14.3}, {"step": "CH3CH(CH3)NCCHNC(C)CH3* → CH3CH(CH3)NCCHN* + CH3CC*", "times": "4", "rev-vdW-DF2": [0.05, 0.82, 5.1, 6.6, 7.6], "r²SCAN+rVV10": [-0.24, 0.73, 6.2, 7.5, 8.4], "optB88-vdW": [0.03, 0.85, 4.9, 6.4, 7.5], "RPBE": [-0.12, 0.91, 4.2, 5.9, 7.0], "bonds_at_the_saddle": "C–N 1.79 Å", "log10_prefactor": 13.9}, {"step": "CH3CH(CH3)NCCHN* → CH3C(CH3)NCCHN* + H*", "times": "4", "rev-vdW-DF2": [-0.55, 0.79, 6.1, 7.3, 8.1], "r²SCAN+rVV10": [-0.52, 0.88, 5.2, 6.5, 7.5], "optB88-vdW": [-0.48, 0.81, 5.9, 7.1, 7.9], "RPBE": [-0.5, 1.0, 3.9, 5.5, 6.6], "bonds_at_the_saddle": "C–H 1.45 Å", "log10_prefactor": 14.2}, {"step": "CH3C(CH3)NCCHN* → CH3C(CH2)NCCHN* + H*", "times": "4", "rev-vdW-DF2": [-0.21, 0.87, 5.1, 6.5, 7.4], "r²SCAN+rVV10": [-0.38, 0.82, 5.6, 6.9, 7.7], "optB88-vdW": [-0.04, 0.94, 4.3, 5.8, 6.8], "RPBE": [0.36, 1.17, 1.9, 3.8, 5.1], "bonds_at_the_saddle": "C–H 1.52 Å", "log10_prefactor": 14.1}, {"step": "CH3C(CH2)NCCHN* → CH3C(CH)NCCHN* + H*", "times": "4", "rev-vdW-DF2": [-0.33, 0.25, 11.6, 12.0, 12.2], "r²SCAN+rVV10": [-0.44, 0.24, 11.7, 12.0, 12.2], "optB88-vdW": [-0.32, 0.28, 11.3, 11.7, 12.0], "RPBE": [-0.43, 0.27, 11.3, 11.7, 12.0], "bonds_at_the_saddle": "C–H 1.67 Å", "log10_prefactor": 14.1}, {"step": "CH3C(CH)NCCHN* → CH3C(C)NCCHN* + H*", "times": "4", "rev-vdW-DF2": [-0.3, 0.32, 11.8, 12.3, 12.6], "r²SCAN+rVV10": [-0.19, 10.4, 11.1, 11.6], "optB88-vdW": [-0.28, 0.36, 11.4, 11.9, 12.3], "RPBE": [-0.43, 0.2, 13.0, 13.1, 13.1], "bonds_at_the_saddle": "C–H 1.57 Å", "log10_prefactor": 15.1}, {"step": "CH3C(C)NCCHN* → CH3C(C)NC* + HCN*", "times": "4", "rev-vdW-DF2": [-0.44, 0.8, 3.0, 4.6], "r²SCAN+rVV10": [-0.6, 0.8, 3.1, 4.7], "optB88-vdW": [-0.35, 1.38, -0.2, 2.2, 3.9], "RPBE": [-0.53, 1.17, 2.0, 4.1, 5.5], "bonds_at_the_saddle": "C–C 1.81 Å", "log10_prefactor": 14.3}, {"step": "CH3C(C)NC* → CH3CC* + CN*", "times": "4", "rev-vdW-DF2": [-0.17, 0.79, 4.5, 5.9, 7.0], "r²SCAN+rVV10": [-0.48, 0.59, 6.5, 7.6, 8.4], "optB88-vdW": [-0.21, 0.75, 4.9, 6.3, 7.2], "RPBE": [-0.03, 0.92, 3.1, 4.8, 6.0], "bonds_at_the_saddle": "N–C 1.89 Å", "log10_prefactor": 12.8}, {"step": "CH3CC* → CH2CC* + H*", "times": "8", "rev-vdW-DF2": [0.12, 0.99, 3.4, 4.9, 6.0], "r²SCAN+rVV10": [0.1, 1.0, 3.2, 4.8, 5.9], "optB88-vdW": [0.16, 1.05, 2.7, 4.4, 5.5], "RPBE": [0.19, 1.15, 1.6, 3.5, 4.8], "bonds_at_the_saddle": "C–H 1.59 Å", "log10_prefactor": 13.6}, {"step": "CH2CC* → CHCC* + H*", "times": "8", "rev-vdW-DF2": [0.03, 0.83, 4.7, 6.0, 6.9], "r²SCAN+rVV10": [-0.09, 0.77, 5.3, 6.5, 7.3], "optB88-vdW": [0.1, 0.95, 3.4, 4.9, 6.0], "RPBE": [0.39, 1.12, 1.5, 3.3, 4.6], "bonds_at_the_saddle": "C–H 1.62 Å", "log10_prefactor": 13.2}, {"step": "CHCC* → CCC* + H*", "times": "8", "rev-vdW-DF2": [-0.13, 0.68, 7.2, 8.2, 9.0], "r²SCAN+rVV10": [-0.19, 0.71, 6.8, 7.9, 8.7], "optB88-vdW": [-0.05, 0.75, 6.4, 7.6, 8.5], "RPBE": [-0.15, 0.69, 7.1, 8.1, 8.9], "bonds_at_the_saddle": "C–H 1.68 Å", "log10_prefactor": 14.2}, {"step": "HCN* → CN* + H*", "times": "4", "rev-vdW-DF2": [-0.03, 0.97, 4.6, 6.3, 7.4], "r²SCAN+rVV10": [-0.03, 1.04, 3.9, 5.7, 6.9], "optB88-vdW": [-0.02, 1.01, 4.2, 5.9, 7.1], "RPBE": [-0.11, 0.88, 5.6, 7.0, 8.1], "bonds_at_the_saddle": "C–H 1.41 Å", "log10_prefactor": 14.8}, {"step": "2 H* → H2*, with no saddle by assumption", "times": "32", "note": "Many starts of H2* fell apart as they relaxed on the learned potential PET-MAD, so the simulation lets it split and rejoin with no saddle, beside any path that has one. DFT didn't test that.", "reaction_energy_eV": {"rev-vdW-DF2": 1.43, "r²SCAN+rVV10": 1.67, "optB88-vdW": 1.3, "RPBE": 1.2}}, {"step": "H2* → H2(g)", "times": "32", "rev-vdW-DF2": [0.04, 0.04, 11.6, 11.5, 11.4], "r²SCAN+rVV10": [0.04, 0.04, 11.7, 11.6, 11.5], "optB88-vdW": [0.05, 0.05, 11.5, 11.4, 11.3], "RPBE": [0.0, 0.0, 12.1, 11.9, 11.8], "log10_prefactor": 11.9}, {"step": "Co* → Co(s)", "times": "2", "note": "r²SCAN+rVV10's energy is left out, since the adatom's borrowed change with spin wouldn't cancel against the solid's own. That functional's simulation still uses it.", "reaction_energy_eV": {"rev-vdW-DF2": -0.96, "optB88-vdW": -0.91, "RPBE": -0.7}}, {"step": "2/9 Co(s) + Al* → 1/9 Co2Al9(s)", "times": "9", "reaction_energy_eV": {"rev-vdW-DF2": 0.15, "r²SCAN+rVV10": 0.2, "optB88-vdW": 0.17, "RPBE": -0.04}}]}, {"dose": "Al(CH3)3", "sum": "9 Al(CH3)3(g) + 46/3 Al* + 8 CN* → 73/3 Al(CH3)* + 8 HCN(g) + 8/9 CCC*", "steps": [{"step": "Al(CH3)3(g) → Al(CH3)3*", "times": "9", "rev-vdW-DF2": [-1.33, 0.0, 5.0, 4.9, 4.9], "r²SCAN+rVV10": [-1.7, 0.0, 5.0, 4.9, 4.9], "optB88-vdW": [-1.21, 0.0, 5.0, 4.9, 4.9], "RPBE": [-0.18, 0.0, 0.6, 0.4, 0.4]}, {"step": "Al(CH3)3* → Al(CH3)2* + CH3*, with no saddle by assumption", "times": "9", "note": "Many starts of Al(CH3)3* fell apart as they relaxed on the learned potential PET-MAD, so the simulation lets it split and rejoin with no saddle, beside any path that has one. DFT didn't test that.", "reaction_energy_eV": {"rev-vdW-DF2": -0.59, "r²SCAN+rVV10": -0.49, "optB88-vdW": -0.59, "RPBE": -0.69}}, {"step": "Al(CH3)2* → Al(CH3)* + CH3*", "times": "9", "note": "Its lowest proposed path had no saddle. Any further barrier is the height of a pose on that path over the lowest one.", "rev-vdW-DF2": [-0.71, 0.0, 13.0, 12.8, 12.6], "r²SCAN+rVV10": [-0.95, 0.0, 13.0, 13.1, 13.1], "optB88-vdW": [-0.56, 0.0, 12.2, 12.0, 11.9], "RPBE": [-0.51, 0.0, 11.5, 11.5, 11.5], "log10_prefactor": 12.8}, {"step": "Al* + CH3* → Al(CH3)*", "times": "46/3", "rev-vdW-DF2": [-0.53, 0.76, 5.1, 6.6, 7.6], "r²SCAN+rVV10": [-0.5, 0.88, 3.8, 5.5, 6.6], "optB88-vdW": [-0.64, 0.72, 5.5, 6.9, 7.8], "RPBE": [-0.96, 0.7, 5.8, 7.1, 8.0], "bonds_at_the_saddle": "Al–C 2.38 Å", "log10_prefactor": 13.2}, {"step": "CH3* → CH2* + H*", "times": "8/3", "rev-vdW-DF2": [-0.11, 0.39, 9.9, 10.5, 10.9], "r²SCAN+rVV10": [-0.19, 0.43, 9.5, 10.2, 10.6], "optB88-vdW": [-0.01, 0.43, 9.4, 10.1, 10.6], "RPBE": [-0.02, 0.44, 9.4, 10.1, 10.5], "bonds_at_the_saddle": "C–H 1.72 Å", "log10_prefactor": 13.9}, {"step": "CH2* → CH* + H*", "times": "8/3", "rev-vdW-DF2": [-0.65, 0.05, 12.9, 12.9, 12.9], "r²SCAN+rVV10": [-0.65, 0.06, 12.8, 12.8, 12.9], "optB88-vdW": [-0.65, 0.06, 12.7, 12.8, 12.8], "RPBE": [-0.62, 0.06, 12.8, 12.8, 12.9], "bonds_at_the_saddle": "C–H 1.50 Å", "log10_prefactor": 13.3}, {"step": "CH* → C* + H*", "times": "16/9", "rev-vdW-DF2": [-0.14, 0.9, 4.3, 5.9, 6.9], "r²SCAN+rVV10": [-0.25, 0.85, 4.9, 6.3, 7.3], "optB88-vdW": [-0.1, 0.95, 3.8, 5.4, 6.6], "RPBE": [0.11, 1.14, 1.8, 3.8, 5.2], "bonds_at_the_saddle": "C–H 1.53 Å", "log10_prefactor": 13.8}, {"step": "2 C* → C2*", "times": "8/9", "rev-vdW-DF2": [0.5, 1.68, -4.3, -1.2, 1.0], "r²SCAN+rVV10": [0.77, 1.94, -7.0, -3.5, -1.0], "optB88-vdW": [0.38, 1.67, -4.2, -1.1, 1.1], "RPBE": [0.2, 1.73, -4.9, -1.7, 0.6], "bonds_at_the_saddle": "C–C 2.00 Å", "log10_prefactor": 13.6}, {"step": "C2* + CH* → CHCC*", "times": "8/9", "rev-vdW-DF2": [0.06, 0.84, 3.8, 5.3, 6.4], "r²SCAN+rVV10": [0.04, 0.82, 3.9, 5.4, 6.5], "optB88-vdW": [0.09, 0.9, 3.1, 4.7, 5.9], "RPBE": [0.08, 0.76, 4.6, 6.0, 7.0], "bonds_at_the_saddle": "C–C 1.98 Å", "log10_prefactor": 12.7}, {"step": "CHCC* → CCC* + H*", "times": "8/9", "values": "as above"}, {"step": "CN* + H* → HCN*", "times": "8", "rev-vdW-DF2": [0.03, 1.0, 2.5, 4.3, 5.7], "r²SCAN+rVV10": [0.03, 1.07, 1.7, 3.7, 5.1], "optB88-vdW": [0.02, 1.03, 2.2, 4.1, 5.4], "RPBE": [0.11, 0.99, 2.5, 4.4, 5.7], "bonds_at_the_saddle": "C–H 1.41 Å", "log10_prefactor": 13.1}, {"step": "HCN* → HCN(g)", "times": "8", "rev-vdW-DF2": [2.29, 2.29, -6.8, -2.6, 0.3], "r²SCAN+rVV10": [2.67, 2.67, -10.8, -5.9, -2.5], "optB88-vdW": [2.17, 2.17, -5.5, -1.6, 1.2], "RPBE": [1.47, 1.47, 1.9, 4.6, 6.4], "log10_prefactor": 17.5}]}, {"dose": "H2", "sum": "73/3 Al(CH3)* + 80/9 CCC* + 233/6 H2(g) → 73/3 Al* + 80/9 CH3CHCH2(g) + 73/3 CH4(g)", "steps": [{"step": "H2(g) → H2*", "times": "233/6", "rev-vdW-DF2": [-0.04, 0.0, 5.8, 5.7, 5.7], "r²SCAN+rVV10": [-0.04, 0.0, 5.8, 5.7, 5.7], "optB88-vdW": [-0.05, 0.0, 5.8, 5.7, 5.7], "RPBE": [0.0, 0.0, 5.8, 5.7, 5.7]}, {"step": "Al(CH3)* → Al* + CH3*", "times": "73/3", "rev-vdW-DF2": [0.53, 1.29, -1.5, 0.8, 2.4], "r²SCAN+rVV10": [0.5, 1.38, -2.5, 0.0, 1.7], "optB88-vdW": [0.64, -2.4, 0.1, 1.8], "RPBE": [0.96, 1.66, -5.5, -2.5, -0.4], "bonds_at_the_saddle": "Al–C 2.38 Å", "log10_prefactor": 12.1}, {"step": "H2* → 2 H*, with no saddle by assumption", "times": "233/6", "note": "Many starts of H2* fell apart as they relaxed on the learned potential PET-MAD, so the simulation lets it split and rejoin with no saddle, beside any path that has one. DFT didn't test that.", "reaction_energy_eV": {"rev-vdW-DF2": -1.43, "r²SCAN+rVV10": -1.67, "optB88-vdW": -1.3, "RPBE": -1.2}}, {"step": "CCC* + H* → CHCC*", "times": "80/9", "rev-vdW-DF2": [0.13, 0.81, 4.2, 5.8, 6.8], "r²SCAN+rVV10": [0.19, 0.9, 3.3, 5.0, 6.2], "optB88-vdW": [0.05, 0.8, 4.3, 5.9, 6.9], "RPBE": [0.15, 0.84, 4.0, 5.5, 6.6], "bonds_at_the_saddle": "C–H 1.68 Å", "log10_prefactor": 12.9}, {"step": "CHCC* + H* → CH2CC*", "times": "80/9", "rev-vdW-DF2": [-0.03, 0.8, 4.1, 5.7, 6.7], "r²SCAN+rVV10": [0.09, 0.86, 3.5, 5.1, 6.3], "optB88-vdW": [-0.1, 0.85, 3.6, 5.2, 6.3], "RPBE": [-0.39, 0.74, 4.8, 6.2, 7.2], "bonds_at_the_saddle": "C–H 1.62 Å", "log10_prefactor": 12.7}, {"step": "CH2CC* + H* → CH3CC*", "times": "80/9", "rev-vdW-DF2": [-0.12, 0.87, 3.2, 4.8, 5.9], "r²SCAN+rVV10": [-0.1, 0.9, 2.9, 4.5, 5.7], "optB88-vdW": [-0.16, 0.89, 3.1, 4.7, 5.8], "RPBE": [-0.19, 0.97, 2.2, 4.0, 5.2], "bonds_at_the_saddle": "C–H 1.59 Å", "log10_prefactor": 12.5}, {"step": "CH3CC* + H* → CH3CHC*", "times": "80/9", "rev-vdW-DF2": [0.17, 0.92, 3.1, 4.8, 6.0], "r²SCAN+rVV10": [0.23, 0.99, 2.3, 4.2, 5.5], "optB88-vdW": [0.13, 0.93, 3.0, 4.7, 6.0], "RPBE": [0.1, 0.89, 3.4, 5.1, 6.3], "bonds_at_the_saddle": "C–H 1.44 Å", "log10_prefactor": 12.9}, {"step": "CH3CHC* + H* → CH3CHCH*", "times": "80/9", "rev-vdW-DF2": [0.48, 0.83, 4.3, 5.8, 7.0], "r²SCAN+rVV10": [0.59, 0.96, 2.9, 4.7, 6.0], "optB88-vdW": [0.43, 0.79, 4.7, 6.2, 7.3], "RPBE": [0.44, 0.75, 5.1, 6.5, 7.6], "bonds_at_the_saddle": "C–H 1.56 Å", "log10_prefactor": 13.2}, {"step": "CH3CHCH* + H* → CH3CHCH2*", "times": "80/9", "rev-vdW-DF2": [0.23, 0.5, 7.5, 8.5, 9.1], "r²SCAN+rVV10": [0.25, 0.52, 7.3, 8.3, 9.0], "optB88-vdW": [0.21, 0.52, 7.3, 8.3, 9.0], "RPBE": [0.21, 0.52, 7.3, 8.3, 9.1], "bonds_at_the_saddle": "C–H 1.68 Å", "log10_prefactor": 12.9}, {"step": "CH3CHCH2* → CH3CHCH2(g)", "times": "80/9", "rev-vdW-DF2": [1.39, 1.39, 3.3, 5.8, 7.6], "r²SCAN+rVV10": [1.67, 1.67, 0.3, 3.4, 5.5], "optB88-vdW": [1.25, 1.25, 4.8, 7.0, 8.6], "RPBE": [0.44, 0.44, 13.0, 13.1, 13.1], "log10_prefactor": 18.0}, {"step": "CH3* + H* → CH4*", "times": "73/3", "rev-vdW-DF2": [0.46, 2.0, 4.1, 5.6], "r²SCAN+rVV10": [0.7, 1.21, 0.3, 2.7, 4.4], "optB88-vdW": [0.29, 1.0, 2.6, 4.6, 6.0], "RPBE": [-0.03, 0.9, 3.7, 5.5, 6.7], "bonds_at_the_saddle": "C–H 1.51 Å", "log10_prefactor": 13.4}, {"step": "CH4* → CH4(g)", "times": "73/3", "rev-vdW-DF2": [0.12, 0.12, 11.6, 11.6, 11.6], "r²SCAN+rVV10": [0.13, 0.13, 11.5, 11.5, 11.5], "optB88-vdW": [0.15, 0.15, 11.2, 11.3, 11.3], "RPBE": [-0.05, 0.0, 13.0, 13.1, 12.8], "log10_prefactor": 12.6}]}]}, "competing_reactions": {"fastest_steps_of_each_reactant_and_ligand": {"Co(iPr-dad)2*": [{"step": "Co(iPr-dad)2* → Co(CH3CH(CH3)NCHCHNC(CH3)CH3)(iPr-dad)* + H*", "values": "as above"}, {"step": "Co(iPr-dad)2* → Co(iPr-dad)* + iPr-dad*", "note": "Its top is the highest of several saddles.", "rev-vdW-DF2": [-2.15, 0.95, 5.3, 6.9, 8.1], "r²SCAN+rVV10": [-2.1, 0.7, 3.2, 4.9], "optB88-vdW": [-1.92, 0.84, 6.4, 7.8, 8.9], "RPBE": [-2.43, 0.0, 13.0, 13.1, 13.1], "bonds_at_the_saddle": "Co–N 2.71 Å", "log10_prefactor": 15.3}, {"step": "Co(iPr-dad)2* → Co(iPr-dad)2(g)", "rev-vdW-DF2": [2.33, 2.33, -1.5, 2.8, 5.8], "r²SCAN+rVV10": [2.47, 2.47, -3.0, 1.5, 4.7], "optB88-vdW": [2.32, 2.32, -1.3, 2.9, 5.9], "RPBE": [-1.42, 0.0, 13.0, 13.1, 13.1], "log10_prefactor": 23.3}], "Al(CH3)3*": [{"step": "Al(CH3)3* → Al(CH3)2* + CH3*", "note": "Its top is the highest of several saddles.", "rev-vdW-DF2": [-0.59, 0.06, 11.9, 12.0, 12.0], "r²SCAN+rVV10": [-0.49, 0.08, 11.6, 11.8, 11.8], "optB88-vdW": [-0.59, 0.08, 11.6, 11.7, 11.8], "RPBE": [-0.69, 0.09, 11.5, 11.7, 11.8], "bonds_at_the_saddle": "Al–C 2.30 Å", "log10_prefactor": 12.5}, {"step": "Al(CH3)3* → Al(CH3)3(g)", "rev-vdW-DF2": [1.33, 1.33, 5.2, 7.5, 9.0], "r²SCAN+rVV10": [1.7, 1.7, 1.2, 4.2, 6.3], "optB88-vdW": [1.21, 1.21, 6.4, 8.5, 9.9], "RPBE": [0.18, 0.18, 13.0, 13.1, 13.1], "log10_prefactor": 19.1}], "H2*": [{"step": "H2* → H2(g)", "values": "as above"}, {"step": "H2* → 2 H*", "rev-vdW-DF2": [-1.43, 0.07, 10.5, 10.5, 10.6], "r²SCAN+rVV10": [-1.67, 0.01, 11.1, 11.1, 11.1], "optB88-vdW": [-1.3, 0.08, 10.3, 10.4, 10.5], "RPBE": [-1.2, 0.15, 9.6, 9.8, 10.0], "bonds_at_the_saddle": "H–H 0.76 Å", "log10_prefactor": 11.1}], "iPr-dad*": [{"step": "iPr-dad* → 2 CH3CH(CH3)NCH*", "rev-vdW-DF2": [-0.56, 0.33, 9.9, 10.5, 10.9], "r²SCAN+rVV10": [-0.73, 0.28, 10.5, 11.0, 11.4], "optB88-vdW": [-0.53, 0.36, 9.6, 10.2, 10.7], "RPBE": [-0.71, 0.34, 9.8, 10.4, 10.9], "bonds_at_the_saddle": "C–C 1.79 Å", "log10_prefactor": 13.4}, {"step": "iPr-dad* → CH3CH(CH3)NCHCHNC(CH3)CH3* + H*", "rev-vdW-DF2": [-0.17, 0.62, 7.2, 8.1, 8.8], "r²SCAN+rVV10": [-0.23, 0.59, 7.5, 8.4, 9.0], "optB88-vdW": [-0.04, 0.75, 5.8, 7.0, 7.9], "RPBE": [0.03, 0.81, 5.2, 6.5, 7.4], "bonds_at_the_saddle": "C–H 1.42 Å", "log10_prefactor": 13.6}, {"step": "iPr-dad* → iPr-dad(g)", "rev-vdW-DF2": [3.23, 3.23, -14.1, -8.1, -4.0], "r²SCAN+rVV10": [3.58, 3.58, -17.8, -11.2, -6.6], "optB88-vdW": [3.19, 3.19, -13.6, -7.8, -3.7], "RPBE": [0.92, 0.92, 10.6, 12.2, 13.1], "log10_prefactor": 20.3}], "CH3*": [{"step": "CH3* → CH2* + H*", "values": "as above"}, {"step": "CH3* → CH3(g)", "rev-vdW-DF2": [2.3, 2.3, -7.2, -3.0, -0.2], "r²SCAN+rVV10": [2.32, 2.32, -7.3, -3.2, -0.3], "optB88-vdW": [2.18, 2.18, -5.8, -1.9, 0.8], "RPBE": [1.69, 1.69, -0.7, 2.3, 4.4], "log10_prefactor": 17.2}]}, "the_precursor_alone": {"about": "One dose and purge of the precursor on the clean face at 400 °C, in rev-vdW-DF2's simulation.", "gases_given_off_less_taken_up_per_nm2": {"H2(g)": 12, "HCN(g)": 1.4, "Co(iPr-dad)2(g)": -0.78}, "left_on_each_nm2": {"CCC*": 3.0, "CN*": 1.7, "Co*": 0.24, "C*": 0.11, "C2*": 0.071}, "one_of_its_routes": "Co(iPr-dad)2(g) → Co(s) + 2 HCN(g) + 4 CCC* + 15 H2(g) + 2 CN*", "steps": [{"step": "Co(iPr-dad)2(g) → Co(iPr-dad)2*", "values": "as above"}, {"step": "Co(iPr-dad)2* → Co(CH3CH(CH3)NCHCHNC(CH3)CH3)(iPr-dad)* + H*", "values": "as above"}, {"step": "Co(CH3CH(CH3)NCHCHNC(CH3)CH3)(iPr-dad)* → Co(iPr-dad)* + CH3CH(CH3)NCHCHNC(CH3)CH3*", "values": "as above"}, {"step": "Co(iPr-dad)* → Co(CH3CH(CH3)NCHCHNC(CH3)CH3)* + H*", "values": "as above"}, {"step": "Co(CH3CH(CH3)NCHCHNC(CH3)CH3)* → Co* + CH3CH(CH3)NCHCHNC(CH3)CH3*", "values": "as above"}, {"step": "CH3CH(CH3)NCHCHNC(CH3)CH3* → CH3CH(CH3)NCHCHNC(CH2)CH3* + H*", "times": "2", "values": "as above"}, {"step": "CH3CH(CH3)NCHCHNC(CH2)CH3* → CH3CH(CH3)NCHCHNC(CH)CH3* + H*", "times": "2", "values": "as above"}, {"step": "CH3CH(CH3)NCHCHNC(CH)CH3* → CH3CH(CH3)NCCHNC(CH)CH3* + H*", "times": "2", "values": "as above"}, {"step": "CH3CH(CH3)NCCHNC(CH)CH3* → CH3CH(CH3)NCCHNC(C)CH3* + H*", "times": "2", "values": "as above"}, {"step": "CH3CH(CH3)NCCHNC(C)CH3* → CH3CH(CH3)NCCHN* + CH3CC*", "times": "2", "values": "as above"}, {"step": "CH3CH(CH3)NCCHN* → CH3C(CH3)NCCHN* + H*", "times": "2", "values": "as above"}, {"step": "CH3C(CH3)NCCHN* → CH3C(CH2)NCCHN* + H*", "times": "2", "values": "as above"}, {"step": "CH3C(CH2)NCCHN* → CH3C(CH)NCCHN* + H*", "times": "2", "values": "as above"}, {"step": "CH3C(CH)NCCHN* → CH3C(C)NCCHN* + H*", "times": "2", "values": "as above"}, {"step": "CH3C(C)NCCHN* → CH3C(C)NC* + HCN*", "times": "2", "values": "as above"}, {"step": "CH3C(C)NC* → CH3CC* + CN*", "times": "2", "values": "as above"}, {"step": "CH3CC* → CH2CC* + H*", "times": "4", "values": "as above"}, {"step": "CH2CC* → CHCC* + H*", "times": "4", "values": "as above"}, {"step": "CHCC* → CCC* + H*", "times": "4", "values": "as above"}, {"step": "HCN* → HCN(g)", "times": "2", "values": "as above"}, {"step": "2 H* → H2*, with no saddle by assumption", "times": "15", "values": "as above"}, {"step": "H2* → H2(g)", "times": "15", "values": "as above"}, {"step": "Co* → Co(s)", "values": "as above"}]}, "by_thermodynamics": {"about": "Each reactant's most favourable overall reaction by itself or with the film, whatever its rate, among the calculated solids and this network's gases, by rev-vdW-DF2's free energy at 300 °C.", "Co(iPr-dad)2": {"reaction": "4 CoAl(s) + Co(iPr-dad)2(g) → 4 AlN(s) + 5 Co(s) + 8 C(s) + 8 CH4(g)", "electronic energy, and free energy at 200, 300 and 400 °C with each gas at 1 bar, in eV": {"rev-vdW-DF2": [-12.35, -17.13, -17.98, -18.8], "r²SCAN+rVV10": [-13.73, -18.5, -19.35, -20.18], "optB88-vdW": [-13.22, -18.0, -18.84, -19.67], "RPBE": [-11.36, -16.14, -16.98, -17.81]}, "agreement": "The functionals agree on the sign at 300 °C, where they differ by up to 2.37 eV, or 13% of its mean size."}, "Al(CH3)3": {"reaction": "Al(CH3)3(g) → 1/4 Al4C3(s) + 9/4 CH4(g)", "electronic energy, and free energy at 200, 300 and 400 °C with each gas at 1 bar, in eV": {"rev-vdW-DF2": [-1.58, -1.92, -1.98, -2.05], "r²SCAN+rVV10": [-1.71, -2.04, -2.11, -2.17], "optB88-vdW": [-1.54, -1.87, -1.94, -2.01], "RPBE": [-1.62, -1.69, -1.75]}}, "H2": "none"}, "decomposition_in_the_gas": {"method": "Single points in Gaussian bases in our DFT code, on PBE0-D3(BJ) structures, for the single steps that a search with the learned potential OrbMol-v2 found likeliest. Saddles have transition-state theory's rates, and bonds that break without one a ceiling, from rejoining at every collision. The rates are for 10 Pa of the vapour in 100 Pa of N2, and are forward ones alone, so less is lost where the products rejoin. Surfaces, chains and routes of several steps aren't counted, and can be far faster. Against 5 measured rates of silanes' and aluminium alkyls' eliminations at high pressure, the rates were off by a mean factor of 18.1 in ωB97M-V, 19.8 in PBE0-D3(BJ) and 86.0 in r²SCAN-D4. As free-energy barriers, in ωB97M-V, 8 differences between them of over 0.2 eV (0.68 on average) were 29% off, and 100% had the right sign. So ωB97M-V missed our pass mark (tenfold, with differences under 50% off and 85% right in sign). No transition metal's rate was checked, nor the slowing at low pressure. These rates aren't in the simulation.", "Co(iPr-dad)2": {"fastest_at_400_°C": "Co(iPr-dad)2 → Co(CH3CH(CH3)NCHCHNCHCH3)(iPr-dad) + CH3", "doubts": ["The total lacks Co(iPr-dad)2 → Co(CH3CH(CH3)NCHCHNH)(iPr-dad) + CH3CHCH2, which has no rate but may be faster."], "log10 of a ceiling on the calculated channels' forward rate per second at 200, 300 and 400 °C": {"ωB97M-V": [-4.6, -0.4, 2.6], "PBE0-D3(BJ)": [-3.8, 0.3, 3.2], "r²SCAN-D4": [-2.3, 1.6, 4.3], "ωB97M(2)": [-4.8, -0.5, 2.5]}}, "Al(CH3)3": {"fastest_at_400_°C": "Al(CH3)3 → Al(CH3)2 + CH3", "log10 of a ceiling on the calculated channels' forward rate per second at 200, 300 and 400 °C": {"ωB97M-V": [-21.6, -14.8, -9.9], "PBE0-D3(BJ)": [-18.9, -12.6, -8.1], "r²SCAN-D4": [-17.6, -11.4, -7.1], "ωB97M(2)": [-21.1, -14.3, -9.6], "CCSD(T)": [-20.3, -13.7, -9.0]}}, "H2": {"fastest_at_400_°C": "H2 → 2 H", "log10 of a ceiling on the calculated channels' forward rate per second at 200, 300 and 400 °C": {"ωB97M-V": [-39.8, -31.6, -25.8], "PBE0-D3(BJ)": [-38.0, -30.1, -24.5], "r²SCAN-D4": [-39.4, -31.3, -25.6], "ωB97M(2)": [-39.8, -31.6, -25.8], "CCSD(T)": [-40.2, -31.9, -26.1]}}}}, "simulated_growth": {"about": "Simulated every 25 °C. Growth is the metal's atoms a nm² in the last cycle, and counts from 0.15. It's unlimited, as in chemical vapour deposition, if it's over 30 or if a dose of the precursor by itself still deposits over a quarter as much after 200 to 1,900 s of it, on the shared steps, which lack any traps or routes that this cycle's add. That deposit may then still be changing, by tenfold or more. What one reactant deposits otherwise is named at about that share, and etching is a net loss of the metal. Such rates assume an endless supply of gas. Self-limited growth needn't be saturated, since the cycle may clear the residues that stop a reactant by itself. A window is where growth is self-limited, the metal's share of the deposit is within 9 at.% of the film's, the precursor doesn't go on depositing with its residues, and no foreign solid is named. One is named only if it's favoured at the end of every dose (in unlimited growth, of the precursor's), among the elements and the incomplete set of compounds, nearly all binary, that were calculated. The face also has to hold over one atom a nm² of each of its foreign elements, even if only in whole ligands, so a solid may be favoured within a window too. Of several, the one that gains most for each of its atoms is named, though another may be more stable. Wherever growth passed those tests as self-limited, up to five cycles were also run with the precursor's dose 100 times as long, and likewise with that of any co-reactant with Al or Zn. The precursor's part of a deposit is its metal, and that co-reactant's is all the rest. Unless that part was then under 4.5 atoms a nm², or under 7.5 times the usual growth, whole runs followed with the dose 10 and 100 times as long, and one that swings gives its mean. A rise from one length to the next is steep if each usual dose's length adds over 0.15 atoms a nm², and over a quarter of the usual growth. Growth doesn't count as self-limited where that part passes 45 atoms a nm² (80 for the precursor on a metal, with a co-reactant of Si or B, or with one of Al or Zn where the precursor alone deposits under 0.15) with or after a steep rise, even if it then levels off. Where the hundredfold dose gave under 45, but over 13.5 and over 22.5 times the usual growth, a dose 1,000 times as long was run too, which counts only if its own rise is steep. All those runs start from the clean face, which a longer dose can poison sooner, so a rise can be missed. The amounts are given up to 400 °C, and not for the further runs. All four functionals put every checked deposition from a halide, a carbonyl or RuO4 too far uphill, by about half of its enthalpy's mean size, so a lack of growth, or etching, may be false even where they agree.", "doubt": "The precursor's carbon has no sink in the model's main runs, so any that stays shuts the face, and limits the growth by assumption. A lack of deposition by the precursor alone, or a window's upper end, is therefore no sign that it's stable. In the other limit, if its carbon can also become graphite with no barrier, which may be too easy, the precursor alone first goes on depositing at 475 °C in rev-vdW-DF2. Only bare C atoms and chains become graphite, so any other fragments can jam the face, and delay that by over 100 K.", "rev-vdW-DF2": {"outcomes": {"50 to 175 °C": "no growth of CoAl, with solid AlN favoured", "200 to 225 °C": "no growth of CoAl, with solid Al4C3 favoured", "250 to 275 °C": "the cycles deposit an excess of the co-reactant's metal, with solid Al4C3 favoured", "300 to 375 °C": "self-limited growth, off the film's composition, with solid Al4C3 favoured", "400 to 650 °C": "self-limited growth, off the film's composition"}, "°C": [100, 150, 200, 250, 300, 350, 400], "Co in a cycle": [0, 0, 0, 0.052, 0.27, 0.48, 0.75], "Al in a cycle": [0, -0.0057, 0.34, 1.9, 3.7, 4.7, 4.5], "Co from the precursor alone, with no sink for its carbon": [0, 0, 0, 0, 0, 0, 0], "Co from the precursor alone, if its residues can form solids, and its carbon graphite, with no barrier": [0, 0, 0, 0, 0, 0.011, 0.046], "atoms a nm² in a cycle with longer doses of Al(CH3)3": {"350 °C": {"times as long": [1, 10, 100], "Co": [0.48, 0.48, 0.48], "Al": [4.7, 4.7, 4.7]}}, "still_changing_in_the_last_cycle": "150 to 175 °C", "C left in broken ligands by its first dose": [16, 15], "at_225_°C_where_the_cycles_give_no_growth": {"left_on_each_nm2": {"Al*": 14, "Al(CH3)*": 6.2, "CCC*": 4.8, "H*": 1.9}, "most_limiting_step": "CH3CHCH2* → CH3CHCH2(g), in the dose and purge of H2. Its barrier on the bare face is 1.39 eV. Made ten times faster both ways, it raises the growth a few cycles later from 0.0032 to 0.1, the most of 38 tried that pile up no residue. Over the last 20 of 200 more cycles the mean growth is 0.1 with that haste, and 0.0032 without."}}, "r²SCAN+rVV10": {"outcomes": {"50 to 75 °C": "no growth of CoAl", "100 to 175 °C": "no growth of CoAl, with solid AlN favoured", "200 to 275 °C": "no growth of CoAl, with solid Al4C3 favoured", "300 to 325 °C": "the cycles deposit an excess of the co-reactant's metal, with solid Al4C3 favoured", "350 to 425 °C": "self-limited growth, off the film's composition, with solid Al4C3 favoured", "450 to 650 °C": "self-limited growth, off the film's composition"}, "°C": [100, 150, 200, 250, 300, 350, 400], "Co in a cycle": [0, 0, 0, 0, 0, 0.22, 0.41], "Al in a cycle": [0, 0.0054, 0.098, 0.16, 1.3, 4.5, 5.4], "Co from the precursor alone, with no sink for its carbon": [0, 0.0096, 0, 0, 0, 0, 0], "Co from the precursor alone, if its residues can form solids, and its carbon graphite, with no barrier": [0, 0.012, 0, 0, 0, 0, 0], "atoms a nm² in a cycle with longer doses of Al(CH3)3": {"400 °C": {"times as long": [1, 10, 100], "Co": [0.41, 0.41, 0.41], "Al": [5.4, 5.4, 5.4]}}, "still_changing_in_the_last_cycle": "200 to 250 °C", "C left in broken ligands by its first dose": [15, 15, 12], "at_275_°C_where_the_cycles_give_no_growth": {"left_on_each_nm2": {"Al*": 14, "Al(CH3)*": 6.8, "CCC*": 5.2, "H*": 3.8}}}, "optB88-vdW": {"outcomes": {"50 to 200 °C": "no growth of CoAl, with solid AlN favoured", "225 to 400 °C": "self-limited growth, off the film's composition, with solid Al4C3 favoured", "425 to 650 °C": "self-limited growth, off the film's composition"}, "°C": [100, 150, 200, 250, 300, 350, 400], "Co in a cycle": [0, 0, 0.047, 0.33, 0.41, 0.47, 0.57], "Al in a cycle": [0, 0, 0.17, 2.2, 3.7, 4.6, 5.0], "Co from the precursor alone, with no sink for its carbon": [0, 0, 0, 0, 0, 0, 0], "Co from the precursor alone, if its residues can form solids, and its carbon graphite, with no barrier": [0, 0, 0, 0, 0, 0.025, 0.12], "atoms a nm² in a cycle with longer doses of Al(CH3)3": {"350 °C": {"times as long": [1, 10, 100], "Co": [0.47, 0.47, 0.47], "Al": [4.6, 4.6, 4.6]}, "375 °C": {"times as long": [1, 10, 100], "Co": [0.52, 0.52, 0.52], "Al": [4.9, 4.9, 4.9]}, "400 °C": {"times as long": [1, 10, 100], "Co": [0.57, 0.57, 0.57], "Al": [5.0, 5.0, 5.0]}}, "still_changing_in_the_last_cycle": "150 °C", "earlier_cycles_that_did_grow_where_the_last_doesn't,_if_ten_or_more": {"200 °C": 30}, "C left in broken ligands by its first dose": [15, 16, 16], "at_200_°C_where_the_cycles_give_no_growth": {"left_on_each_nm2": {"Al*": 14, "Al(CH3)*": 8.3, "NH*": 4.2, "CN*": 1.2}, "most_limiting_step": "H* + N* → NH*, in the dose and purge of H2. Its barrier on the bare face is 1.55 eV. Made ten times faster both ways, it raises the growth a few cycles later from 0.047 to 0.17, the most of 32 tried that pile up no residue. Over the last 20 of 200 more cycles the mean growth is 0.17 with that haste, and 0.046 without."}}, "RPBE": {"outcomes": {"50 °C": "no growth of CoAl, with solid C favoured", "75 to 125 °C": "no growth of CoAl", "150 to 300 °C": "no growth of CoAl, with solid C favoured", "325 to 425 °C": "the cycles deposit an excess of the co-reactant's metal, with solid C favoured", "450 to 650 °C": "the cycles deposit an excess of the co-reactant's metal"}, "°C": [100, 150, 200, 250, 300, 350, 400], "Co in a cycle": [0, 0, 0, 0, 0, 0, 0], "Al in a cycle": [0, 0, 0, 0.15, 0.92, 5.2, 6.5], "Co from the precursor alone, with no sink for its carbon": [0, 0, 0, 0, 0, 0, 0], "Co from the precursor alone, if its residues can form solids, and its carbon graphite, with no barrier": [0, 0, 0, 0, 0, 0, 0], "still_changing_in_the_last_cycle": "225 to 250 °C", "C left in broken ligands by its first dose": [0, 0, 0, 0, 0, 0, 0], "at_300_°C_where_the_cycles_give_no_growth": {"left_on_each_nm2": {"Al(CH3)*": 6.0, "C*": 0.19}}}, "rev-vdW-DF2, if every adsorbate crowds every other": {"50 to 75 °C": "no growth of CoAl", "100 to 125 °C": "no growth of CoAl, with solid AlN favoured", "150 to 250 °C": "no growth of CoAl, with solid C favoured", "275 to 650 °C": "no growth of CoAl"}}, "one_simulated_cycle": {"about": "Cycle 59 of rev-vdW-DF2's simulation at 350 °C, on each nm². Only the largest amounts are given.", "doses": [{"dose": "Co(iPr-dad)2", "gases_given_off_less_taken_up": {"H2(g)": 7.8, "Co(iPr-dad)2(g)": -0.48, "HCN(g)": 0.081}, "left_after_its_purge": {"Al*": 14, "AlH*": 3.5, "CCC*": 2.9, "CN*": 1.9, "C*": 0.12, "Al(CH3)*": 0.07}, "change_in_solids": {"Al(s)": -1.9, "Co2Al9(s)": 0.23}}, {"dose": "Al(CH3)3", "gases_given_off_less_taken_up": {"H2(g)": 12, "Al(CH3)3(g)": -4.7, "HCN(g)": 1.9}, "left_after_its_purge": {"Al*": 14, "Al(CH3)*": 6.9, "CCC*": 5.4}, "change_in_solids": {"Al(s)": 1.4}}, {"dose": "H2", "gases_given_off_less_taken_up": {"H2(g)": -22, "CH4(g)": 11, "C2H4(g)": 1.9, "CH3CHCH2(g)": 1.6}, "left_after_its_purge": {"Al*": 14, "AlH*": 3.9, "C*": 2.6, "CCC*": 0.13, "C2*": 0.067}, "change_in_solids": {"Al(s)": 3.1}}]}, "simulated_window_up_to_400_°C": {"rev-vdW-DF2": "none", "r²SCAN+rVV10": "none", "optB88-vdW": "none", "RPBE": "none", "agreement": "No functional has one.", "rev-vdW-DF2, if every adsorbate crowds every other": "none", "self-limited growth, without the window's other conditions": {"rev-vdW-DF2": "300 to 400 °C", "r²SCAN+rVV10": "350 to 400 °C", "optB88-vdW": "225 to 400 °C", "RPBE": "none"}}}